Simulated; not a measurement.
{"formula": "Nb10C7", "space_group": "C2/m", "property": "Bader charges", "method": {"name": "r²SCAN, with Bader's analysis of the density", "program": "our DFT code", "known_error": "In our tests on over 100 crystals, our DFT code's and VASP's mean charges of an element differed by 0.01 e in the median, and by about 0.3 e at most, in perchlorates, where our DFT code's match a calculation with all the electrons."}, "notes": ["Sites are numbered by element in the order of the structure's list, and are given only where an element's atoms differ by 0.05 e or more.", "A Bader charge is not an oxidation state: in a salt it's usually smaller, and in an alloy it also counts how the atoms share the space.", "Our own script averages the atoms' charges, and gives any maximum of the density on a bond between two like atoms of a non-metal or metalloid to those atoms.", "Electrons between the atoms, as in an electride, count as an atom's unless the density has a maximum there."], "values": {"mean_charges_e": {"Nb": 1.34, "C": -1.92}, "charges_of_unlike_sites_e": {"Nb1": 1.64, "Nb2": 1.37, "Nb3": 1.16, "C1": -1.87, "C2": -1.96, "C3": -1.87, "C4": -1.94}, "mean_basin_volumes_Å3": {"Nb": 14.0, "C": 11.6}}, "structure": {"cell": {"a": 5.471, "b": 15.65, "c": 5.486, "beta": 109.6}, "sites": [["Nb", "4i", 0.2354, 0, 0.7645], ["Nb", "8j", 0.2436, 0.3043, 0.2692], ["Nb", "8j", 0.249, 0.1024, 0.24], ["C", "2a", 0, 0, 0], ["C", "4g", 0, 0.3992, 0], ["C", "4h", 0, 0.1011, 0.5], ["C", "4h", 0, 0.3006, 0.5]], "relaxed_in": "r²SCAN", "starting_structure": "a calculated one from the Materials Project"}, "ground_state": {"method": "r²SCAN", "program": "our DFT code", "energy_above_hull_meV_per_atom": 46, "magnetic_order": "none"}, "run_times": {"this_property": ["Our DFT code, r²SCAN single point with Bader charges (17 atoms, 450 k-points): 28 s on 16 vCPUs (AMD EPYC)."]}}